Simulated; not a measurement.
{"formula": "Mg2Ir5B2P", "space_group": "P4/mbm", "property": "Mössbauer parameters", "of": {"nucleus": "193Ir"}, "method": {"name": "r²SCAN", "program": "dft", "known_error": "These runs use's own PAW data, which differ from the ground state's."}, "notes": ["Spin–orbit coupling is left out, which can move the gradients at and beside Ir. In our tests it moved some heavy elements' by next to nothing, and Bi's in Bi₂Se₃ by over half."], "caution": "Some of these results are doubtful; see the notes after them.", "structure": {"cell": {"a": 9.286, "c": 2.925}, "sites": [["Mg", "4g", 0.1741, 0.6741, 0], ["Ir", "2c", 0, 0.5, 0.5], ["Ir", "8j", 0.0731, 0.2089, 0.5], ["B", "4g", 0.3735, 0.8735, 0], ["P", "2a", 0, 0, 0]], "relaxed_in": "r²SCAN", "starting_structure": "a calculated one from the Open Quantum Materials Database"}, "values": {"sites": {"Ir1": {"isomer_shift_mm_per_s": -0.18, "quadrupole_splitting_mm_per_s": -1.43, "Vzz_1e21_V_per_m2": -9.23, "asymmetry": 0.16, "Vzz_axis": "at right angles to c"}, "Ir2": {"isomer_shift_mm_per_s": -0.62, "quadrupole_splitting_mm_per_s": -0.99, "Vzz_1e21_V_per_m2": -5.87, "asymmetry": 0.77, "Vzz_axis": "at right angles to c"}}, "mean_isomer_shift_mm_per_s": -0.53}, "ground_state": {"method": "r²SCAN", "program": "dft", "energy_above_hull_meV_per_atom": 8, "magnetic_order": "none"}, "notes_on_the_results": {"notes": ["The parameters are for atoms at rest. Velocities are for the γ ray of 73 keV. The splitting has the sign of eQVzz, for the ground level's tabulated quadrupole moment Q of +751 mb (Stone, IAEA, INDC(NDS)-0833, 2021). A site's number counts its element's sites in the structure's order.", "At Ir2, a coarser mesh of k-points changes the quadrupole splitting by 0.06 mm/s.", "By Löwdin's projections in the DFT code, Ir1's d orbitals hold 8.07 electrons, and dxy + dx²−y² − (dxz + dyz)/2 − dz² is +0.29, with z along the axis of Vzz; Ir2's d orbitals hold 8.11 electrons, and dxy + dx²−y² − (dxz + dyz)/2 − dz² is −0.13, with z along the axis of Vzz. These counts move charge from anions to cations, so they compare only between sites with like neighbours, and to about 0.03 electron. A positive imbalance makes Vzz more positive, but uneven p orbitals, which aren't counted, often outweigh it.", "The isomer shift is against Ir metal, from the density at the nucleus by a straight line that is fitted to the measured shifts of 7 sites. So few sites make the known error itself unsure, and five of them are complex ions, which we calculated in salts of our own choice."]}, "run_times": {"this_property": ["r²SCAN single point with electric field gradients (20 atoms, 750 k-points): 2.5 min on 4 vCPUs (Intel Xeon).", "r²SCAN single point with electric field gradients on a coarser k-mesh as a check (20 atoms, 352 k-points): 65 s on 4 vCPUs (Intel Xeon).", "r²SCAN single point (20 atoms, 352 k-points): 15 s on 16 vCPUs (AMD EPYC).", "Together these used 19 vCPU-minutes."]}}